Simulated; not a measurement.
{"formula": "Na3Pr2HoSe6", "space_group": "C2/m", "property": "band gap", "method": {"name": "HSE06, without phonons or spin–orbit coupling", "program": "our DFT code", "known_error": "In our tests on six semiconductors with 4f electrons in the core, HSE06's gap was narrower than the measured one, mostly an edge of absorption, by 0.35 eV on average and by up to 0.6."}, "notes": ["Real 4f levels can lie within the gap, and absorb light below it.", "Coordinates of k are in the reciprocal axes of the conventional cell.", "The remaining notes are on the crystal's structure and ground state.", "Pr and Ho are calculated as trivalent, with their 4f electrons held in the core, so those moments and levels are left out. Their PAW files are pslibrary's, regenerated with an added f projector that was set by agreement with VASP."], "structure": {"cell": {"a": 7.304, "b": 12.653, "c": 7.298, "beta": 109.52}, "sites": [["Na", "2a", 0, 0, 0], ["Na", "4g", 0, 0.3319, 0], ["Pr", "4h", 0, 0.1664, 0.5], ["Ho", "2d", 0, 0.5, 0.5], ["Se", "4i", 0.2576, 0, 0.7378], ["Se", "8j", 0.2405, 0.3389, 0.7388]], "relaxed_in": "r²SCAN+rVV10", "starting_structure": "a calculated one from the Alexandria database"}, "values": {"band_gap_eV": 2.55, "gap_type": "indirect", "valence_top_at": "Γ", "conduction_bottom_at": "zone-boundary point k = (0, 1, 0)", "least_direct_gap_eV": 2.92, "least_direct_gap_at": "zone-boundary point k = (0.5, 0.5, −0.5)"}, "ground_state": {"method": "r²SCAN+rVV10", "program": "our DFT code", "energy_above_hull_meV_per_atom": 5, "band_gap_eV": 2.1, "magnetic_order_without_4f_moments": "none"}, "run_times": {"this_property": ["Our DFT code, HSE06 single point with band energies (12 atoms, 36 k-points, bands at 4 k-points): 3.2 min on 16 vCPUs (Intel Xeon)."]}}